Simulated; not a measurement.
{"molecule": "SeF2", "what": "The cross section and rate for the ionisation of selenium difluoride by electrons, with its polarisability, in the gas", "formula": "F2Se", "about": "Each species is calculated as one molecule in vacuum, in its lowest form found. Molecules are chosen to fill series, and some have never been made.", "series": ["The ions of MF2, in the gas", "The ions of SeFX, in the gas", "The ions of SeX2, in the gas", "The ions of SeOₙF2, in the gas", "The ions of SeH₂₋ₙFₙ, in the gas", "The ions of SeEt₂₋ₙFₙ, in the gas", "The ions of Se(SiMe3)₂₋ₙFₙ, in the gas", "The ions of SeFₙ, in the gas"], "method": {"structure": "The lowest form found of the neutral, a singlet, from starts that the learned potential OrbMol-v2 proposed. It was relaxed in ωB97X-D3(BJ), in PySCF.", "cross_section": "The binary-encounter-Bethe (BEB) model of Kim and Rudd (Phys. Rev. A 50, 3954), a formula with no fitted constant, on the binding and kinetic energies of Hartree–Fock orbitals from PySCF 2.15.1. Those are in def2-TZVP. The level with the largest share (94%) of the orbital that ωB97X-D3(BJ)'s ion lacks is moved to ωB97M-V's vertical ionisation energy, as is any that lies above that, and the others keep Hartree–Fock's energies, which are often too deep. The rates depend strongly on those levels, so they're rougher than the peak. It's the total over all the ions that a collision gives, but leaves out excitation followed by autoionisation. Orbitals of like energies are listed together. Atoms beyond Ne have that basis uncontracted, and SBKJC core potentials, after Huo and Kim (Chem. Phys. Lett. 319, 576). Ionisation from those cores is left out.", "on_G₀W₀'s_levels": "The same sum, on ωB97X-D3(BJ)'s orbitals in that basis, with their binding energies from PySCF's G₀W₀ (density-fitted, by analytic continuation), and with no level moved. Each estimates a band of the photoelectron spectrum, without spin–orbit coupling, though beyond about 20 eV a real band often breaks up into satellites. Levels that DFT puts deeper than 40 eV only keep DFT's energies, and are marked so. A level's make-up is Löwdin's, in the free atoms' orbitals.", "dipole_and_polarisability": "ωB97M-V without its VV10 term, in PySCF, with all electrons in x2c-TZVPPall and diffuse functions. The polarisability is the electronic part alone, from the dipole in small static fields."}, "checks_against_measurements": ["On 13 measured peak cross sections of main-group molecules (etchants, CO2 and halides of Si, Ga, Ge and Sn), BEB on Hartree–Fock's levels is off by a mean of 1.54 Å² (20.6%), and it misses the limits that were set beforehand (20% in values, 50% in their differences, and 85% of those with the right sign). Its mean signed error is -9.8%, and its largest is 3.71 Å². Its differences between related molecules are 38% off, and 10 of the 11 that are clearly not zero have the right sign. On those 13, BEB on G₀W₀'s levels is off by 22.7%, and misses the limits too. On 7 more (alcohols, oxides of nitrogen and C2H2), which are too few to judge, the two are off by 12.5% and 20.6%, or 16.1% and 19.5% with a rough value for SiMe4.", "The rates, and the cross sections away from the peak, aren't checked.", "On 240 measured photoelectron bands up to 20 eV, of 50 small closed-shell molecules with no metal (matched in order), G₀W₀ is off by a mean of 0.24 eV (1.6%) and at most 1.0 eV, which passes the limit of 3% that was set beforehand. On 58 measured first bands of closed shells, many with heavy atoms, G₀W₀ is off by a mean of 0.15 eV (1.3%) and at most 0.5 eV, which passes the limit of 3% that was set beforehand. Radicals' aren't checked.", "On 16 measured polarisabilities (of hydrides, halides, three metallocenes and OsO4), ωB97M-V is off by a mean of 0.31 Å³ (3.6%), which passes the limit of 6% that was set beforehand, as do its trends. It had no case like this one, so this counts as unchecked."], "vertical_ionisation_energy_eV": {"ωB97M-V": 10.0, "PBE0-D3(BJ)": 9.93, "r²SCAN-D4": 9.79, "B2GP-PLYP-D3(BJ)": 9.96, "CCSD(T)": 10.03}, "Hartree–Fock_orbitals_[binding_eV,kinetic_eV,electrons]": [[10.3, 28.7, 2, "moved to the ionisation energy"], [16.1, 58.7, 2], [17.6, 87.6, 2], [18.4, 85.9, 2], [19.3, 73.9, 4], [19.7, 72.3, 2], [26.1, 39.2, 2], [43.7, 101.1, 4], [716.2, 1013.5, 4]], "BEB_cross_section_Å²": {"10 eV": 0.000323, "12 eV": 0.287, "15 eV": 0.689, "20 eV": 1.39, "30 eV": 2.98, "50 eV": 4.56, "70 eV": 5.12, "100 eV": 5.26, "200 eV": 4.54, "500 eV": 2.87, "1000 eV": 1.8}, "its_peak": {"eV": 94, "Å²": 5.26}, "BEB_rate_coefficient_for_Maxwellian_electrons_m³_per_s": {"kT = 2 eV": {"value": 1.2e-16, "with_the_methods'_highest_and_lowest_ionisation_energies": [1.2e-16, 1.4e-16]}, "kT = 3 eV": {"value": 9.3e-16, "with_the_methods'_highest_and_lowest_ionisation_energies": [9.1e-16, 1e-15]}, "kT = 5 eV": {"value": 5.7e-15, "with_the_methods'_highest_and_lowest_ionisation_energies": [5.7e-15, 6.1e-15]}, "kT = 10 eV": {"value": 3.1e-14, "with_the_methods'_highest_and_lowest_ionisation_energies": [3e-14, 3.2e-14]}}, "on_G₀W₀'s_levels": {"G₀W₀_levels_[binding_eV,kinetic_eV,electrons,make-up]": [[10.0, 34.9, 2, "81% Se 4p"], [15.1, 70.6, 2, "72% F 2p"], [15.4, 89.1, 2, "99% F 2p"], [15.8, 86.3, 2, "99% F 2p"], [16.8, 69.8, 2, "82% F 2p"], [17.1, 64.6, 2, "74% F 2p"], [17.9, 73.3, 2, "80% F 2p"], [23.7, 40.1, 2, "62% Se 4s, 26% F 2p"], [37.1, 105.7, 2, "91% F 2s"], [38.0, 94.5, 2, "82% F 2s"], [674.4, 1012.9, 4, "100% F 1s", "DFT's"]], "BEB_cross_section_Å²": {"10 eV": 0.00444, "12 eV": 0.263, "15 eV": 0.626, "20 eV": 1.63, "30 eV": 3.44, "50 eV": 5.2, "70 eV": 5.8, "100 eV": 5.94, "200 eV": 5.11, "500 eV": 3.22, "1000 eV": 2.01}, "its_peak": {"eV": 92, "Å²": 5.95}, "BEB_rate_coefficient_for_Maxwellian_electrons_m³_per_s": {"kT = 2 eV": 1.2e-16, "kT = 3 eV": 9.5e-16, "kT = 5 eV": 6.2e-15, "kT = 10 eV": 3.5e-14}, "agreement": "Its first level, at 9.96 eV, is within 1% of ωB97M-V's vertical ionisation energy without its spin–orbit shift. Its peak is 13% above that on Hartree–Fock's levels, and its rate at kT = 3 eV is 2% above theirs."}, "in_ωB97M-V": {"dipole_moment_D": 2.06, "mean_polarisability_Å³": 4.31}, "atoms_in_ωB97X-D3(BJ)_Å": "Se 0.000 0.000 0.000; F -1.317 -0.640 -0.924; F -0.802 1.452 0.498", "run_times": ["ωB97X-D3(BJ) relaxations of a neutral species, with its vibrations, and its single points in four functionals and with spin–orbit coupling, and its ions at that structure, its Hartree–Fock orbitals and its dipole in small fields, in PySCF (3 atoms): 73 s on 4 vCPUs (AMD EPYC).", "ωB97X-D3(BJ) single points of a neutral and its cation, with the neutral's Hartree–Fock orbitals and G0W0 levels, in PySCF (3 atoms): 23 s on 4 vCPUs (AMD EPYC)."]}